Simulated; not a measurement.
{"material": "amorphous Sb₃₈Te₃₄Se₂₈", "family": "selector and phase-change alloys", "design": {"base": "Te", "second": "Se", "second_percent": 28, "third": "Sb", "third_percent": 38, "fourth": null, "fourth_percent": 0}, "nominal_atomic_percent": {"Sb": 38.0, "Se": 28.0, "Te": 34.0}, "method": "One cell of this glass, which learned potentials quenched from the melt and DFT then relaxed. One cell's values scatter about the glass's. The melts were cooled under a load, which was chosen to bring six trial glasses near their measured densities. So fast a quench leaves more disorder than a real glass has, and the composition may really crystallise or unmix. VASP then calculated the cells in r²SCAN+rVV10 at one k-point, without spin. A cell counts as relaxed if no force is over 0.15 eV/Å. A learned potential proposes how the ions follow a strain or a field, and directions in which it slides are pinned. That can leave one cell's modulus a fifth too high. The moduli are Voigt's averages, an upper bound. Neighbours are counted within 0.4 Å of the sum of their covalent radii but not across four-membered rings, and their means are over the atoms. The mean bond length averages each kind of bond's median. The formation energy is from the elements' crystals and molecules, whose runs had their own cutoff and k-meshes, with no correction. The electrons' responses are plain r²SCAN's. The spectrum is of independent electrons on a finer mesh, with the empty bands raised by HSE06's shift. Tauc's line is fitted where α is 100,000 to 400,000 per cm. The index is at 1550 nm, from that spectrum alone. The index leaves out the defects' absorption, below the Tauc gap or under 0.25 eV in r²SCAN. A nearly gapless cell's index can be a fifth from the others'.", "check_against_measurements": {"summary": "Against measurements on chalcogenide films and glasses, this method's mean error, and its root-mean-square error in a change, were: density 3% low and 4% (32 cases, and 1 with no value); Young's modulus 14% low and 20% (32 cases); index 7% high and 11% (18 cases); dielectric constant κ 4% high and 24% (8 cases, and 2 with no value); Tauc gap 22% low and 29% (27 cases). Over amorphous materials of all sorts, they were 1% high and 2% for 50 bond lengths, and 1% high and 13% for 53 coordination numbers. Between like materials the Tauc gap did no better than predicting no change. There were too few cases to judge dielectric constant κ. No formation energy or thermal conductivity was compared.", "properties": {"density": {"bar": "met", "least_change_taken_as_resolved": "10%"}, "Young's modulus": {"bar": "missed, with an error in a change of 20%, against a bar of 13% and 44% for predicting no change", "least_change_taken_as_resolved": "22%"}, "refractive index": {"bar": "missed, with an error in a change of 11%, against a bar of 3.5% and 22% for predicting no change", "least_change_taken_as_resolved": "13%"}, "mean bond length": {"bar": "missed, with an error in a change of 2.7% among films, against a bar of 2% and 22% for predicting no change", "least_change_taken_as_resolved": "4%"}, "mean coordination number": {"bar": "missed, with an error in a change of 13% (15% among films), against a bar of 10% and 69% for predicting no change", "least_change_taken_as_resolved": "17%"}}, "failed": {"Tauc gap, between like materials": "an error in a change of 29%, against a bar of 9% and 24% for predicting no change"}}, "atoms_in_the_cell": {"Sb": 38, "Se": 28, "Te": 34}, "density_g_per_cm3": 5.48, "youngs_modulus_gpa": 20.103, "mean_coordination": 2.52, "mean_bond_length_angstrom": 2.761, "formation_energy_ev_per_atom": -0.08, "bulk_modulus_gpa": 15.145, "shear_modulus_gpa": 7.86, "failures": [], "structure_from_the_learned_potential": {"cubic_cell_side_angstrom": 14.751, "positions_angstrom": {"Sb": [[14.076, 1.535, 10.078], [7.831, 9.936, 10.287], [10.756, 5.51, 2.14], [3.189, 3.381, 11.802], [12.503, 8.302, 8.256], [5.438, 10.256, 4.013], [11.111, 7.017, 12.845], [8.456, 1.271, 3.937], [3.112, 13.633, 5.003], [9.004, 4.526, 11.069], [4.725, 13.031, 0.8], [5.513, 7.266, 12.168], [13.859, 9.172, 0.533], [8.743, 8.081, 7.199], [6.748, 5.035, 4.605], [0.123, 8.285, 4.313], [11.668, 13.577, 4.97], [8.703, 14.244, 14.705], [2.054, 7.873, 10.936], [14.681, 2.353, 6.266], [0.88, 13.176, 1.183], [6.21, 5.274, 8.881], [1.89, 4.393, 3.689], [10.915, 9.219, 3.866], [6.273, 2.914, 14.205], [4.602, 14.298, 11.262], [12.555, 1.006, 1.991], [9.794, 1.291, 8.652], [1.216, 5.939, 7.358], [3.09, 0.383, 7.529], [3.214, 8.452, 0.412], [7.27, 7.512, 0.949], [5.405, 11.486, 8.035], [0.515, 2.1, 14.108], [12.444, 14.139, 11.193], [13.831, 10.226, 11.437], [8.261, 13.045, 2.583], [9.567, 11.804, 8.108]], "Se": [[7.764, 10.382, 6.528], [5.567, 12.728, 5.114], [8.156, 7.762, 11.569], [5.612, 9.201, 13.918], [8.691, 4.494, 8.482], [2.872, 0.087, 1.089], [11.343, 5.572, 10.689], [2.901, 6.529, 13.183], [1.271, 3.495, 8.263], [3.244, 6.345, 9.245], [12.485, 7.306, 4.676], [10.792, 7.966, 1.38], [14.482, 5.027, 5.032], [3.714, 3.235, 14.373], [6.803, 5.72, 13.829], [2.219, 2.126, 4.91], [6.279, 0.16, 14.006], [9.038, 7.414, 4.731], [2.297, 0.943, 11.512], [14.373, 12.566, 10.478], [10.873, 12.795, 2.553], [5.248, 9.97, 10.212], [8.746, 3.482, 5.216], [6.275, 7.336, 7.292], [8.149, 5.197, 2.143], [7.397, 10.713, 2.028], [14.083, 14.529, 14.238], [11.385, 13.924, 8.796]], "Te": [[0.151, 14.453, 7.375], [6.121, 1.147, 7.686], [9.047, 13.711, 6.098], [1.225, 10.43, 13.856], [4.064, 12.091, 12.936], [5.143, 3.572, 2.701], [3.192, 10.903, 2.371], [1.63, 11.51, 6.205], [13.917, 6.662, 13.378], [5.943, 2.79, 11.306], [7.292, 13.451, 9.52], [8.531, 12.075, 12.089], [0.304, 9.386, 8.614], [14.674, 6.057, 10.812], [3.099, 12.848, 9.263], [13.777, 10.604, 3.056], [13.272, 3.024, 12.395], [3.585, 9.599, 6.514], [11.247, 9.519, 10.459], [9.777, 10.54, 14.108], [12.387, 11.405, 13.831], [12.182, 2.909, 8.454], [5.011, 3.601, 6.88], [9.548, 1.727, 11.457], [5.618, 0.983, 3.509], [3.286, 6.199, 5.43], [0.809, 7.06, 1.862], [14.527, 14.371, 3.494], [11.673, 1.662, 4.643], [14.038, 3.385, 1.645], [9.226, 1.967, 1.27], [4.976, 7.19, 2.543], [10.648, 4.558, 14.227], [11.812, 10.528, 6.582]]}}, "structure_relaxed_by_dft": {"cubic_cell_side_angstrom": 15.017, "positions_angstrom": {"Sb": [[14.199, 1.484, 10.016], [7.965, 9.973, 10.447], [10.76, 5.641, 2.261], [3.437, 3.312, 11.731], [12.41, 8.752, 8.334], [5.567, 10.419, 4.026], [11.794, 6.839, 13.326], [8.706, 1.384, 3.991], [3.062, 13.713, 5.138], [9.243, 4.694, 11.345], [4.79, 13.313, 0.774], [5.746, 7.424, 12.448], [14.04, 9.003, 0.513], [8.884, 8.329, 7.147], [6.926, 5.208, 4.473], [14.957, 8.454, 4.452], [11.92, 13.889, 4.931], [9.062, 14.459, 0.118], [2.374, 8.118, 11.495], [14.927, 2.679, 6.48], [1.047, 13.497, 0.87], [6.425, 5.444, 9.111], [2.1, 4.525, 4.052], [11.046, 9.364, 3.839], [6.816, 2.475, 13.544], [4.414, 14.469, 11.47], [12.959, 1.075, 1.903], [9.925, 1.301, 8.969], [1.405, 6.106, 7.874], [3.141, 0.293, 7.665], [3.243, 8.543, 0.468], [7.204, 7.67, 0.881], [5.4, 11.46, 8.19], [0.96, 2.207, 14.603], [12.601, 14.522, 11.462], [13.877, 10.616, 11.705], [8.338, 13.294, 2.718], [9.639, 12.069, 8.118]], "Se": [[7.897, 10.654, 6.52], [5.49, 12.806, 5.368], [8.32, 7.943, 11.959], [5.542, 9.379, 14.194], [8.929, 4.693, 8.741], [3.009, 0.105, 1.431], [11.621, 5.659, 11.016], [2.953, 6.557, 13.483], [1.3, 3.614, 8.545], [3.358, 6.419, 9.72], [12.559, 7.49, 4.831], [10.837, 8.069, 1.444], [14.967, 5.357, 5.305], [4.269, 2.808, 14.152], [6.569, 5.761, 14.263], [2.082, 2.12, 5.055], [6.721, 14.887, 13.939], [9.026, 7.669, 4.661], [2.253, 0.976, 11.401], [14.558, 12.976, 10.796], [10.962, 13.07, 2.603], [5.382, 10.21, 10.572], [8.854, 3.603, 5.255], [6.46, 7.58, 7.546], [8.156, 5.285, 2.082], [7.545, 10.937, 2.121], [14.57, 0.045, 14.339], [11.421, 14.172, 9.151]], "Te": [[15.006, 14.986, 7.663], [6.184, 0.524, 7.331], [9.396, 14.17, 6.214], [1.102, 10.212, 14.074], [3.466, 12.584, 13.409], [5.18, 3.541, 2.885], [3.368, 11.151, 2.295], [1.573, 11.577, 6.357], [14.509, 6.003, 13.697], [6.045, 2.498, 10.792], [7.169, 13.839, 9.362], [8.409, 12.067, 12.397], [0.072, 9.45, 8.878], [14.717, 7.336, 11.054], [3.101, 12.957, 9.37], [13.916, 10.637, 2.859], [14.734, 3.537, 12.362], [3.515, 9.615, 6.491], [11.299, 10.151, 10.529], [9.886, 10.714, 14.269], [12.485, 11.66, 14.112], [12.249, 2.97, 8.613], [5.146, 3.706, 7.19], [9.862, 1.904, 11.788], [5.8, 1.122, 4.02], [3.686, 5.966, 6.084], [0.753, 7.177, 2.051], [14.783, 14.427, 3.275], [11.987, 1.721, 4.524], [14.493, 3.442, 1.716], [9.046, 2.053, 1.242], [5.008, 7.357, 2.657], [10.827, 4.549, 14.619], [11.974, 10.957, 6.605]]}}, "run_times": ["melt and quench on a learned NEP in LAMMPS, and an anneal on PET-MAD-S 1.6, 6 runs (100 atoms): 791 to 1,085 s each on 4 vCPUs (Intel Xeon).", "r²SCAN+rVV10 relaxation in VASP, 6 runs (100 atoms): 1,064 to 2,810 s each on 16 vCPUs (AMD EPYC, Intel Xeon).", "r²SCAN response to a field in VASP, with no result, 3 runs: 163 to 7,848 s each on 16 vCPUs (AMD EPYC, Intel Xeon).", "r²SCAN+rVV10 elastic constants in VASP, 5 runs (100 atoms): 1,185 to 2,194 s each on 16 vCPUs (AMD EPYC, Intel Xeon).", "HSE06 levels in VASP, 4 runs (100 atoms): 222 to 352 s each on 16 vCPUs (AMD EPYC).", "r²SCAN optical spectrum in VASP, 4 runs (100 atoms): 694 to 1,181 s each on 16 vCPUs (AMD EPYC).", "r²SCAN response to a field in VASP (100 atoms): 2,452 s on 16 vCPUs (AMD EPYC).", "r²SCAN+rVV10 force constants in VASP (100 atoms): 863 s on 16 vCPUs (AMD EPYC).", "r²SCAN+rVV10 elastic constants in VASP, with no result: 369 s on 16 vCPUs (AMD EPYC)."]}